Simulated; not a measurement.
{"formula": "La2Ni3Si2", "space_group": "C2/m", "property": "relaxed structure and formation energy", "method": {"name": "r²SCAN", "program": "dft", "known_error": "On alloys and other crystals with few anions or none in our tests, it missed measured formation enthalpies by 0.05 eV per atom and volumes by 1.5% on average. Its competing phases and elements may have used any of our builds. Put on one zero, their energies agreed within 0.13 meV per atom in nine of ten, but about one magnetic run in fifty ended in another state."}, "notes": ["A learned potential took the relaxation's first steps, and DFT finished it. No distortion of lower symmetry was looked for, except any that an order of spins or orbitals brings, so the crystal may be unstable against one.", "The hull is built from a list of measured and predicted phases of these elements, in the same method. Most of those were relaxed by a learned potential and then loosely by DFT, which in a few left the potential's cell as it was.", "In our tests the cohesive energies of 22 transition metals missed by 0.4 eV per atom on average, and a compound carries its elements' errors in proportion.", "The states at the Fermi level are averaged over about 0.1 eV.", "A label such as Ni1 counts that element's sites, in the structure's order.", "The formation energy is relative to double hcp La, ferromagnetic fcc Ni and diamond Si."], "structure": {"cell": {"a": 11.115, "b": 3.751, "c": 6.939, "beta": 120.29}, "sites": [["La", "4i", 0.3698, 0, 0.2473], ["Ni", "2a", 0, 0, 0], ["Ni", "4i", 0.1594, 0, 0.4208], ["Si", "4i", 0.3623, 0, 0.7831]], "relaxed_in": "r²SCAN", "before_relaxation": {"source": "a calculated one from the Alexandria database", "space_group": "C2/m", "cell": {"a": 11.048, "b": 3.792, "c": 6.927, "beta": 119.53}, "sites": [["La", "4i", 0.3676, 0, 0.2453], ["Ni", "2a", 0, 0, 0], ["Ni", "4i", 0.1574, 0, 0.4223], ["Si", "4i", 0.3626, 0, 0.7836]]}}, "values": {"formation_energy_eV_per_atom": -0.606, "energy_above_hull_meV_per_atom": 104, "cohesive_energy_eV_per_atom": 5.06, "band_gap_eV": 0.0, "states_at_fermi_level_per_eV_per_atom": 0.65, "unenhanced_sommerfeld_coefficient_mJ_per_K2_per_mol_of_atoms": 1.52, "density_g_per_cm3": 6.78, "volume_Å3_per_atom": 17.85, "magnetic_order": "none", "dimensions_of_bonding": 3, "is_polar": false, "nearest_neighbours_Å": {"Ni–Si": 2.29, "La–Si": 3.09}, "neighbours": {"La": "4 Si (1 at 3.09, 2 at 3.11 and 1 at 3.18 Å), 8 Ni at 3.11 to 3.57 Å and 5 La (1 at 3.23, 2 at 3.63 and 2 at 3.75 Å) [1 more Si at 3.76 Å]", "Ni1": "4 Si at 2.41 Å, 2 Ni at 2.54 Å and 6 La (4 at 3.33 and 2 at 3.57 Å)", "Ni2": "3 Si (2 at 2.29 and 1 at 2.38 Å), 3 Ni (1 at 2.54 and 2 at 2.56 Å) and 5 La (2 at 3.11, 1 at 3.12 and 2 at 3.38 Å)", "Si": "5 Ni (2 at 2.29, 1 at 2.38 and 2 at 2.41 Å), 1 Si at 3.02 Å and 4 La (1 at 3.09, 2 at 3.11 and 1 at 3.18 Å) [1 more La at 3.76 Å]"}, "lowest_mixture_of_other_formulas": [{"formula": "LaNi2Si", "space_group": "R-3m", "share_of_atoms": 0.571, "formation_energy_eV_per_atom": -0.661}, {"formula": "LaNiSi", "space_group": "P2_13", "share_of_atoms": 0.429, "formation_energy_eV_per_atom": -0.76, "structure_is_from": "Alexandria"}], "energy_above_that_mixture_meV_per_atom": 97}, "measured": ["Measured on La2Si2Ni3 (P21/c): volume 18.65 Å³/atom (293 K, diffraction)."], "notes_on_the_results": {"notes": ["The crystal lies 104 meV per atom above another structure of this formula, a measured one (COD 7245811) in space group P2_1/c. That structure has a formation energy of −0.709 eV per atom and 18.6 Å³ per atom, and is listed with 28 atoms in its primitive cell. On its own mesh of k-points, that structure's gap is zero in r²SCAN.", "No lower state came from starting with parallel or opposed spins."]}, "run_times": {"relaxation_and_ground_state": ["The learned potential PET-OMat, first guess at the structure, which DFT may not use (7 atoms): 10 s on 4 vCPUs (AMD EPYC).", "r²SCAN single point, 8 runs (7 atoms): from 9 s (288 k-points, light settings) to 55 s (288 k-points, spin-polarised, light settings) on 4 vCPUs (Intel Xeon), summing to 2.8 min.", "r²SCAN single point, 5 runs: from 7 s (7 atoms, 735 k-points) to 18 s (14 atoms, 144 k-points, spin-polarised, light settings) on 16 vCPUs, summing to 64 s.", "r²SCAN relaxation (7 atoms, 320 k-points, 6 steps): 12 s on 16 vCPUs (Intel Xeon).", "r²SCAN single point with band energies (7 atoms, 384 k-points, bands at 482 k-points): 11 s on 16 vCPUs (Intel Xeon).", "Together these used 35 vCPU-minutes."]}}